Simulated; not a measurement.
{"material": "amorphous Ga₂₉S₇₁", "family": "infrared chalcogenide glasses", "design": {"base": "S", "second": "Ga", "second_percent": 29, "third": null, "third_percent": 0, "fourth": null, "fourth_percent": 0}, "nominal_atomic_percent": {"Ga": 29.0, "S": 71.0}, "method": "A learned potential (a NEP) made 4 melts of about 100 atoms at 1400 K. The DFT code then cooled them on r²SCAN+rVV10's own forces, from 1200 to 300 K at 14 K/ps under 0.3 GPa, at Γ, with large-core PAW datasets, a cutoff of 300 eV, a smearing of 0.15 eV, steps of 7 fs and a loose convergence of the electrons. It then relaxed the atoms and the volume at 0 K, with its usual datasets. The load was chosen to bring six trial glasses near their measured densities when a learned potential cooled them. So fast a quench leaves more disorder than a real glass has, and the composition may really crystallise or unmix. The DFT code calculated the cells in r²SCAN+rVV10 at Γ, without spin. A cell counts as relaxed if no force is over 0.15 eV/Å. A learned potential proposes how the ions follow a strain or a field, and directions in which it slides are pinned. That can leave one cell's modulus a fifth too high. The moduli are Voigt's averages, an upper bound. Neighbours are counted within 0.4 Å of the sum of their covalent radii but not across four-membered rings, and their means are over the atoms. The mean bond length averages each kind of bond's median. The formation energy is from the elements' crystals, in the same build and at the same cutoff but on their own k-meshes, with no correction. The electrons' responses are plain r²SCAN's. ε∞ and the Born charges are by perturbation theory, on a shifted 2×2×2 mesh. The spectrum is the DFT code's, of independent electrons on a 2×2×2 mesh, with the empty bands raised by HSE06's shift. Tauc's line is fitted where α is 100,000 to 400,000 per cm. The index is at 1550 nm, from that spectrum alone. The index leaves out the defects' absorption, below the Tauc gap or under 0.25 eV in r²SCAN. From that cut up to the foot of the range of Tauc's fit, or to 0.2 eV above the cut if that is higher, ε₂ is capped by a curve of Tauc's form, (1 − cut/E)², which is scaled to meet the spectrum there, so that ε₂ falls to zero with no step. That shape is a choice. The index's standard error holds the cut and the cap still. A nearly gapless cell's index can be a fifth from the others'.", "check_against_measurements": "None of these values has been checked against measurements.", "density_g_per_cm3": {"mean": 2.903, "standard_error": 0.044, "cells": 4}, "youngs_modulus_gpa": null, "refractive_index": {"mean": 2.171, "standard_error": 0.024, "cells": 4}, "static_dielectric_constant": {"mean": 8.269, "standard_error": 0.352, "cells": 4}, "tauc_gap_ev": {"mean": 2.379, "standard_error": 0.024, "cells": 4}, "mean_coordination": {"mean": 2.865, "standard_error": 0.011, "cells": 4}, "mean_bond_length_angstrom": {"mean": 2.26, "standard_error": 0.001, "cells": 4}, "formation_energy_ev_per_atom": {"mean": -0.455, "standard_error": 0.004, "cells": 4}, "reuss_lower_bound_on_youngs_modulus_gpa": null, "neighbours": {"Ga": {"S": {"number": 3.991, "median_distance_angstrom": 2.306}}, "S": {"Ga": {"number": 1.63, "median_distance_angstrom": 2.306}, "S": {"number": 0.775, "median_distance_angstrom": 2.068}}}, "spectrum": {"note": "Near and below the gap it includes the defect states that so fast a quench leaves. There one cell's transition can dominate, and so coarse a mesh can exaggerate it.", "photon_energy_ev": [1.4, 1.9, 2.4, 2.9, 3.4, 3.9, 4.4, 4.9, 5.4], "epsilon_2": [0.002, 0.106, 0.162, 0.78, 1.534, 2.578, 3.696, 4.462, 5.154]}, "each_cells_hse06_gap_between_levels_at_gamma_ev": [1.643, 1.736, 1.527, 2.422], "hse06_shift_of_the_spectrum_ev": 0.713, "each_cells_refractive_index": [2.19, 2.175, 2.216, 2.103], "notes_on_the_results": {"why_null": "Values of youngs_modulus_gpa and reuss_lower_bound_on_youngs_modulus_gpa that aren't known to be sound are left out.", "remarks": ["HSE06's highest filled and lowest empty levels at Γ may be a defect's.", "HSE06's shift is how much further apart it puts the six levels on each side of the gap, on average, than r²SCAN does.", "Tauc's line is fitted to the cells' mean r²SCAN spectrum of independent electrons, raised by HSE06's shift, where α is 100,000 to 400,000 cm⁻¹.", "The cells that have a spectrum have a mean density of 2.903 g/cm³.", "The index depends on the place and the shape of its cut. With a linear ramp from 0.2 eV below the cut to 0.2 eV above it, in place of the cap, it would be 2.182."]}, "run_times": ["melt and quench on a learned NEP in LAMMPS, and an anneal on PET-MAD-S 1.6, of which only 4 hot melts are used here, 6 runs (97 to 103 atoms): 1,140 to 1,294 s each on 4 vCPUs (AMD EPYC).", "r²SCAN+rVV10 dynamics in the DFT code, for one of a quench's four stages, 16 runs (97 to 103 atoms): 243 to 418 s each on one H100.", "r²SCAN+rVV10 relaxation, 4 runs (97 to 103 atoms): 53 to 157 s each on 8 vCPUs (Intel Xeon).", "r²SCAN optical spectrum and HSE06 levels in the DFT code, 4 runs (97 to 103 atoms): 69 to 121 s each on 16 vCPUs (AMD EPYC, Intel Xeon).", "r²SCAN+rVV10 elastic constants in the DFT code, with the ions' moves proposed by the learned potential PET-MAD-S 1.6, 4 runs (97 to 103 atoms): 150 to 260 s each on 16 vCPUs (AMD EPYC, Intel Xeon).", "r²SCAN response to a field in the DFT code, 4 runs (97 to 103 atoms): 17 to 19 s each on one H100.", "r²SCAN+rVV10 force constants in the DFT code, along moves proposed by the learned potential PET-MAD-S 1.6, 4 runs (97 to 103 atoms): 139 to 165 s each on 16 vCPUs (AMD EPYC)."]}